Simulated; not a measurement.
{"formula": "GaAs", "space_group": "F-43m", "property": "the optical frequencies, with the atoms that move in each", "method": {"name": "lattice dynamics at Γ, starting from the crystal as relaxed in revPBE", "program": "our DFT code", "run_in": "revPBE", "as_run": ["Our DFT code calculated the vibrations at Γ by perturbation theory in revPBE, for the relaxed crystal."], "in_general": "The harmonic frequencies at the zone centre of the primitive cell are calculated in the ground state's own method and magnetic order, for a metal or an insulator. They leave out the longitudinal shift, anharmonicity and the rest of the zone, so they can't show that a crystal is stable. Against 15 or more crystals' measurements, r²SCAN's and HSE06's highest frequency was typically 2 or 3% off, more if soft. Our DFT code gives the force constants, or VASP the forces on displaced atoms, from which our own scripts take them. The scripts impose the crystal's symmetry and the acoustic sum rule, and find the modes."}, "notes": ["Our DFT code calculated the vibrations at Γ by perturbation theory in revPBE, for the relaxed crystal."], "structure": {"cell": {"a": 5.788}, "sites": [["Ga", "4a", 0, 0, 0], ["As", "4c", 0.25, 0.25, 0.25]], "relaxed_in": "revPBE", "starting_structure": "a measured one from the Crystallography Open Database"}, "values": {"lowest_optical_vibration_at_Γ_in_cm⁻¹": 246, "highest_vibration_at_Γ_without_the_longitudinal_shift_in_cm⁻¹": 246}, "notes_on_the_results": {"notes": ["Optical vibrations at Γ in cm⁻¹: 246 (×3). Its kinetic energy is 52% Ga and 48% As. In a polar crystal these are the transverse frequencies.", "Each element's frequency in cm⁻¹, if one of its atoms moved in every primitive cell, all in step, with the other atoms held, as a root mean square over sites and directions: Ga 177 and As 171. The root mean square of all the frequencies at Γ, with the three acoustic ones as zero, is 174 cm⁻¹."]}, "run_times": {"this_calculation": ["Our DFT code, revPBE DFPT Γ-point phonons with their ground state (2 atoms, 16×16×16 k-mesh): 28 s on 4 vCPUs (Intel Xeon)."]}}